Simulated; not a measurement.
{"formula": "SrGa2Al2", "space_group": "P4/nmm", "property": "Bader charges", "method": {"name": "r²SCAN, with Bader's analysis of the density", "program": "our DFT code", "known_error": "In our tests on over 100 crystals, our DFT code's and VASP's mean charges of an element differed by 0.01 e in the median, and by about 0.3 e at most, in perchlorates, where our DFT code's match a calculation with all the electrons."}, "notes": ["Sites are numbered by element in the order of the structure's list, and are given only where an element's atoms differ by 0.05 e or more.", "A Bader charge is not an oxidation state: in a salt it's usually smaller, and in an alloy it also counts how the atoms share the space.", "Our own script averages the atoms' charges, and gives any maximum of the density on a bond between two like atoms of a non-metal or metalloid to those atoms.", "Electrons between the atoms, as in an electride, count as an atom's unless the density has a maximum there."], "caution": "The crystal's structure or ground state is in some doubt; see the notes after the results.", "values": {"mean_charges_e": {"Sr": 1.35, "Ga": -1.61, "Al": 0.94}, "charges_of_unlike_sites_e": {"Ga1": -1.23, "Ga2": -1.99, "Al1": 0.9, "Al2": 0.97}, "mean_basin_volumes_Å3": {"Sr": 19.3, "Ga": 29.0, "Al": 14.4}}, "structure": {"origin_choice": 2, "cell": {"a": 4.419, "c": 10.866}, "sites": [["Sr", "2c", 0.25, 0.25, 0.2456], ["Ga", "2a", 0.75, 0.25, 0], ["Ga", "2c", 0.25, 0.25, 0.6351], ["Al", "2b", 0.75, 0.25, 0.5], ["Al", "2c", 0.25, 0.25, 0.8704]], "relaxed_in": "r²SCAN", "starting_structure": "a calculated one from the Alexandria database"}, "ground_state": {"method": "r²SCAN", "program": "our DFT code", "energy_above_hull_meV_per_atom": 27, "magnetic_order": "none"}, "notes_on_the_results": {"notes": ["The remaining notes are on the crystal's structure and ground state.", "The crystal lies 27 meV per atom above another structure of this formula, one from the Materials Project in space group I4/mmm."]}, "run_times": {"this_property": ["Our DFT code, r²SCAN single point with Bader charges (10 atoms, 384 k-points): 33 s on 4 vCPUs (Intel Xeon)."]}}